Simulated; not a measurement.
{"formula": "NbCoNiGa", "space_group": "F-43m", "property": "plasma frequency and Fermi velocity", "method": {"name": "r²SCAN", "program": "The DFT code and BoltzTraP2 26.3.1", "known_error": "In our tests on 28 metals, its plasma frequencies missed the measured ones by 13% in the median and were mostly too high, most of all in the magnets Fe and FeSn, at 1.7 and 2.6 times the measured."}, "notes": ["BoltzTraP2 interpolated the bands from 4336 irreducible k-points. The sums over the Fermi surface are at 300 K, without spin–orbit coupling, averaged over magnetic domains. The plasma frequency is Drude's, unscreened. All electrons are taken to have one mean free path λ, which isn't calculated. Correlations that make electrons heavier are left out.", "These are the figures of the magnetic order that is given, and can change much with that order.", "The remaining notes are on the crystal's structure and ground state.", "r²SCAN puts the magnetic metals Cr, Fe and Co too low in energy beside many of their compounds, so one that has been made can seem unstable, most of all where that element is among its competing phases.", "r²SCAN can give a metal moments that are too large, or that the real one lacks, and can choose the wrong order."], "caution": "The crystal's structure or ground state is in some doubt; see the notes after the results.", "values": {"plasma_frequency_eV": 1.39, "rms_fermi_velocity_1e5_m_per_s": 1.39, "resistivity_times_mean_free_path_1e-16_ohm_m2": 45.1}, "structure": {"cell": {"a": 5.949}, "sites": [["Nb", "4a", 0, 0, 0], ["Co", "4c", 0.25, 0.25, 0.25], ["Ni", "4d", 0.75, 0.75, 0.75], ["Ga", "4b", 0.5, 0.5, 0.5]], "relaxed_in": "r²SCAN", "starting_structure": "a calculated one from the Open Quantum Materials Database"}, "ground_state": {"method": "r²SCAN", "program": "dft", "energy_above_hull_meV_per_atom": 63, "magnetic_order": "antiferromagnetic"}, "notes_on_the_results": {"notes": ["On their own k-mesh, these sums have 0.50 states per eV and atom at the Fermi level.", "The remaining notes are on the crystal's structure and ground state.", "In its magnetic order, a distortion strains the crystal by up to 0.5% and shifts atoms by up to 0.03 Å, which is averaged out in the structure that is given."]}, "run_times": {"this_property": ["r²SCAN single point with band energies, 15 runs (8 atoms, 864 k-points, spin-polarised): from 19 s (bands at 98 k-points) to 59 s (bands at 723 k-points) on 16 vCPUs, summing to 9.6 min.", "BoltzTraP2, band interpolation and Boltzmann transport, 4 runs (8 atoms, 6 bands): from 5 s (98 irreducible k-points) to 18 s (1,513 irreducible k-points) on 4 vCPUs (AMD EPYC), summing to 35 s.", "BoltzTraP2, band interpolation and Boltzmann transport (8 atoms, 6 bands, 4,336 irreducible k-points): 87 s on 32 vCPUs (AMD EPYC).", "Together these used 3.4 vCPU-hours."]}}